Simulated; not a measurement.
{"formula": "Tl3HoI6", "space_group": "C2", "property": "refractive index and optical absorption", "method": {"name": "r²SCAN+rVV10 by independent particles, moved to HSE06's gap, without excitons, local fields, phonons or spin–orbit coupling", "program": "Our DFT code (and our DFT code for the ground state's spin–orbit coupling)", "known_error": "We have no test with 4f electrons held in the core, and in our tests on 54 other crystals with direct gaps over 1.2 eV, it missed the refractive index measured below the gap by 3% on average."}, "notes": ["If p, d or f levels of Tl and I form a band edge, spin–orbit coupling mixes them, which can brighten a weak or forbidden transition, though not one that parity forbids, and can shrink the spread between polarisations. The 4f electrons of Ho are held in the core, so every transition from or to them is missing, and the real crystal can absorb light below these onsets.", "The onsets share the error of HSE06's gap. In our tests on ten halides of Tl or Pb, HSE06 without spin–orbit coupling missed the measured gap by 0.3 eV on average, either way.", "In our tests on five halides of Tl or Pb, HSE06's gap with the coupling was 0.4 to 1.0 eV narrower than the measured one.", "Coordinates of k are in the reciprocal axes of the conventional cell.", "The remaining notes are on the crystal's structure and ground state.", "Ho is calculated as trivalent, with its 4f electrons held in the core, so their moment and levels are left out. Its PAW file is pslibrary's, regenerated with an added f projector that was set by agreement with VASP.", "The gap in r²SCAN+rVV10 is usually too narrow, but the 4f levels that are left out, above all Pr's and Tb's, can really lie inside a wide gap, and make the real one narrower still.", "With spin–orbit coupling a gap in r²SCAN+rVV10 is usually too narrow, so it needn't be nearer the real one than the gap without."], "structure": {"cell": {"a": 8.293, "b": 14.606, "c": 7.887, "beta": 112.9}, "sites": [["Tl", "2a", 0, 0, 0], ["Tl", "2a", 0, 0.3414, 0], ["Tl", "2b", 0, 0.8465, 0.5], ["Ho", "2a", 0, 0.6691, 0], ["I", "4c", 0.2131, 0.6677, 0.7638], ["I", "4c", 0.2428, 0.8129, 0.2453], ["I", "4c", 0.2348, 0.5263, 0.2509]], "relaxed_in": "r²SCAN+rVV10", "starting_structure": "a calculated one, made by putting other elements into a structure from the Materials Project or the Crystallography Open Database and relaxing it with the learned potential PET-OMat"}, "values": {"refractive_index_at_long_wavelengths": 2.2, "electronic_permittivity": 4.85, "refractive_index_at_589_nm": 2.33, "refractive_index_at_589_nm_by_polarisation": {"at 35° from c": 2.25, "at 12° from a": 2.35, "along b": 2.38}, "birefringence_at_long_wavelengths": 0.101, "birefringence_at_589_nm": 0.13, "abbe_number": 12, "onset_of_direct_absorption_at_1_per_μm_eV": 3.76, "onset_above_band_gap_eV": 0.5, "onset_of_direct_absorption_at_10_per_μm_eV": 3.88, "direct_absorption_at_589_nm_per_μm": 0, "efficiency_of_an_ideal_solar_cell_0.5_μm_thick_by_direct_absorption_percent": 0.6}, "ground_state": {"method": "r²SCAN+rVV10", "program": "Our DFT code, and our DFT code for spin–orbit coupling", "energy_above_hull_meV_per_atom": 31, "magnetic_order_without_4f_moments": "none"}, "notes_on_the_results": {"notes": ["Every transition is moved up by 0.39 eV, which makes the least direct gap 3.47 eV, as in HSE06. The band gap in HSE06 is 3.26 eV, and without phonons nothing is absorbed between the two.", "The transition across r²SCAN+rVV10's least direct gap, at the zone-boundary point k = (0, 1, 0), is weak: its Kane energy 2|p|²/m is 0.23 eV, as a mean over polarisations. The first transition at that point whose mean Kane energy is 1 eV or more lies 0.39 eV higher.", "Some polarisation reaches 1 per μm at 3.64 eV, and at 3.78 eV all of them do, a spread of 0.14 eV. The first polarisation lies at 42° from a and the last at 16° from c, 87° apart.", "Up to 10 eV, the mean ε₂, smoothed by 0.1 eV, has peaks of 9.3 at 5.5 eV and 3.3 at 9.4 eV.", "The mean indices, the absorption, its onsets and the efficiency are from n and k averaged over the three principal polarisations, whose permittivities are the eigenvalues of the complex tensor. The electronic permittivity is the mean of those eigenvalues in the static limit, and so needn't be the mean index squared.", "Spin–orbit coupling, which is left out, narrows the least direct gap by an estimated 0.41 eV, and may move the onsets by as much. A solar cell's efficiency could be far from this one. That estimate is from r²SCAN's gaps with and without the coupling, in our DFT code.", "The remaining notes are on the crystal's structure and ground state.", "The earlier builds can't add it with PAW files that hold 4f electrons in the core. The two runs' gaps are 2.47 eV with the coupling and 2.86 eV without it, and the gap that is given adds that change to the ground state's own."]}, "run_times": {"this_property": ["Our DFT code, HSE06 single point with band energies (10 atoms, 3×3×3 k-mesh, bands at 7 k-points): 2.1 min on 16 vCPUs (Intel Xeon 6975P-C).", "Our DFT code, r²SCAN+rVV10 single point with independent-particle optics (10 atoms, 40 k-points, 154 bands, k·p interpolation between the k-points): 1.8 min on 4 vCPUs (Intel Xeon).", "Our DFT code, r²SCAN+rVV10 single point with independent-particle optics (10 atoms, 40 k-points, 1 k-point for the optics, 33 empty bands): 74 s on 4 vCPUs (Intel Xeon).", "Together these used 46 vCPU-minutes."]}}